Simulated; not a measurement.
{"property": "XPS core-level shifts at a defect", "host": "wurtzite AlN", "formula": "AlN", "space_group": "P6_3mc", "defect": "C on a site of N next to O on a site of N", "symbol": "C_N–O_N(0)", "charge": 0, "series": ["Core-level shifts of C in wurtzite AlN", "Core-level shifts of O in wurtzite AlN", "Core-level shifts of the host's atoms around a guest on a site of N next to O on a site of N in wurtzite AlN"], "method": "Every value is calculated by DFT, and not measured, in the plane-wave PAW program VASP 6.6.1. The cell has 160 sites, on a lattice from r²SCAN in our DFT code, with one mean-value k-point, a cutoff of 410 eV and the PAW files Al_GW, C, N and O. The start is the lowest state of this charge in an earlier search of many sites, shapes and spins, in r²SCAN and HSE06. Its relaxation is in the meta-GGA r²SCAN, as a closed shell. That state's bonds, charges and core levels are used to choose at most three atoms, within 5.5 Å of the defect. On that structure, r²SCAN, the screened hybrid HSE06 and the GGA PBEsol give each one's binding energy as the difference of two total energies (ΔSCF), without and with a whole core hole. Its electron leaves the cell, the valence electrons relax, and the atoms and the other core electrons are held. The hole has no spin, and there is no spin–orbit coupling. Such an energy holds a constant of the PAW file, so only its shift is given, from a reference in the same supercell. Our own code aligns each cell with the perfect one by its far atoms' core levels, and takes out the potential of a charged defect's images, as Kumagai and Oba's point charges (Phys. Rev. B 89, 195205) in the crystal's calculated static permittivity. Bader charges are from critic2, with the smooth valence density summed in the whole density's basins, so they can differ from all-electron ones. The warm-ups start from neutral atoms' density, which in a charged cell draws a harmless warning from VASP's mixer (BRMIX).", "definitions": "A positive shift is to a higher binding energy. It's that between two peaks of one sample, with one Fermi level, in the limit of few defects. A defect that moves the Fermi level also moves all the peaks together, which isn't counted. A charged defect's own potential is counted, with no screening by free carriers or by a nearby defect of the other sign. The initial-state part is from the Kohn–Sham core level in the ground state, and the screening part is the rest, which is negative where the electrons screen the hole better than at the reference. The final state is the one that an SCF with a closed shell reached, and there are no satellites, widths or intensities. Few atoms lie beside a dilute defect, so a shift doesn't show that its peak could be seen. A small v is a vacancy.", "lab_check": "This method missed its lab check, whose mark was a mean miss of 25%. On 36 shifts of a host's atom with one or two known bonds changed, r²SCAN's mean miss was 0.63 eV, or 56% of the measured shifts' mean size (59% in HSE06 and 52% in PBEsol). Of the 34 that were measured at 0.3 eV or more, it gave 33 the right sign and 1 almost no shift, but it gave the smaller shift of Si–H in silicon the wrong sign. All are lines of O, C, Si, Ge or As, so no metal's line was checked, and none was measured at a lone defect in a bulk crystal. They are of the same bond at a surface, at an interface or in a film, where its strain, screening and charge differ. Our shift was too large in 13 of the 14 where our defect was charged (mostly O–H), and too small in 15 of the 22 where it was neutral. On 6 shifts between two forms of a guest, mostly in heavily doped or implanted samples, r²SCAN's mean miss was 2.55 eV (89%), with every sign right. Most of that miss is from two shifts in SiO₂ between forms of opposite charge, which it made about 2.5 times too large.", "known_error": "In our tests in r²SCAN, a cell about twice as large moved 35 shifts at 16 charged defects by a mean 0.02 eV (1.5% of their mean size) and at most 0.08, and 12 shifts at 6 neutral ones by a mean 0.04 eV (6%) and at most 0.15, at a deep defect in silicon. A cutoff of 600 eV with harder PAW files for the light elements moved 20 shifts by a mean 0.01 eV (0.7%). Like atoms' core levels in the perfect cells differ by up to 0.04 eV, and mostly by under 0.01, so a shift of under 0.1 eV means little. Searching 61 defects again, with three times the random moves, found a lower state at 7 of their 183 stable charges (4%).", "notes": ["In our tests on a few gas molecules, the frozen core of this PAW file for Al put two Al 2p shifts a mean 0.15 eV (12%) off all-electron ΔSCF's in PySCF."], "lines": [{"line": "C 1s", "atom": "C1", "which": "the defect's own C", "neighbours_in_r²SCAN": "4 Al at 1.88 to 1.90 Å", "Bader_charge_in_r²SCAN_e": -2.93, "against": "the line of C_N(-1) in the same crystal", "shift_eV": {"r²SCAN": 0.64, "HSE06": 0.64, "PBEsol": 0.62}, "agreement_between_methods": "The three methods agree on the sign. They span 0.02 eV, or 3% of their mean size.", "parts_in_r²SCAN_eV": {"initial_state": 0.64, "screening": 0.0}, "alignment_and_images_included_in_r²SCAN_eV": 0.41, "reference_sites_in_r²SCAN": [{"neighbours": "4 Al at 1.89 to 1.91 Å", "Bader_charge_e": -2.94}]}, {"line": "O 1s", "atom": "O2", "which": "the defect's own O", "neighbours_in_r²SCAN": "4 Al at 1.93 to 2.03 Å", "Bader_charge_in_r²SCAN_e": -1.74, "against": "the line of O_N(+1) in the same crystal", "shift_eV": {"r²SCAN": -0.65, "HSE06": -0.66, "PBEsol": -0.64}, "agreement_between_methods": "The three methods agree on the sign. They span 0.02 eV, or 3% of their mean size.", "parts_in_r²SCAN_eV": {"initial_state": -0.63, "screening": -0.02}, "alignment_and_images_included_in_r²SCAN_eV": -0.41, "reference_sites_in_r²SCAN": [{"neighbours": "4 Al at 1.95 to 1.98 Å", "Bader_charge_e": -1.74}]}, {"line": "Al 2p", "atom": "Al3", "which": "the Al whose bonds the defect changes most, or one of several such, which is on or near a site of its own, 1.9 Å from the nearest part of the defect", "neighbours_in_r²SCAN": "1 C at 1.88 Å, 2 N at 1.88 Å and 1 O at 2.03 Å", "Bader_charge_in_r²SCAN_e": 2.36, "against": "the line of Al in the perfect crystal", "shift_eV": {"r²SCAN": -0.1, "HSE06": -0.07, "PBEsol": -0.07}, "agreement_between_methods": "The three methods agree that it's within 0.1 eV of zero. They span 0.03 eV.", "parts_in_r²SCAN_eV": {"initial_state": -0.01, "screening": -0.09}, "alignment_and_images_included_in_r²SCAN_eV": 0.0, "reference_sites_in_r²SCAN": [{"neighbours": "4 N at 1.89 to 1.90 Å", "Bader_charge_e": 2.4}]}], "structure_in_r²SCAN": {"shape": "One C lies on a 4-fold site of N, with 4 Al at 1.88 to 1.90 Å. One O lies on a 4-fold site of N, with 4 Al at 1.93 to 2.03 Å. Those two atoms are 3.13 Å apart.", "largest_force_eV_per_Å": 0.02, "triplet_above_the_closed_shell_at_this_structure_and_k_point_eV": 4.99, "nearest_and_most_shifted_atoms": {"columns": "atom, x, y and z (Å from the defect's middle), Bader charge (e), and initial-state shift (eV; Al 2p, C 1s, N 1s and O 1s) from its own site in the perfect crystal, or for one of the defect's own atoms from its reference", "rows": ["C1 0.784 -0.452 1.278 -2.93 +0.64", "O2 -0.784 0.453 -1.278 -1.74 -0.63", "Al3 0.873 -0.503 -0.597 +2.36 -0.01", "Al4 -0.760 0.440 1.887 +2.37 -0.69", "Al5 2.355 0.441 1.868 +2.37 -0.71", "Al6 0.796 -2.260 1.867 +2.37 -0.70", "Al7 -0.755 0.437 -3.205 +2.41 +0.64", "Al8 -2.345 -0.482 -0.609 +2.41 +0.69", "Al9 -0.755 2.273 -0.607 +2.41 +0.69", "N10 -2.304 -0.463 -3.701 -2.40 +0.23", "N11 -0.752 2.227 -3.704 -2.40 +0.22", "Al12 0.799 -0.461 4.299 +2.40 -0.05", "N13 0.796 -0.458 -3.706 -2.40 +0.21", "N14 -2.303 3.110 -1.225 -2.40 +0.19", "N15 -3.847 0.439 -1.226 -2.40 +0.20", "N16 0.796 3.103 -1.223 -2.40 +0.21", "N17 0.799 -2.283 3.785 -2.40 -0.23", "N18 2.376 0.449 3.787 -2.40 -0.23"]}, "references": {"C_N(-1)": "One C lies on a 4-fold site of N, with 4 Al at 1.89 to 1.91 Å.", "O_N(+1)": "One O lies on a 4-fold site of N, with 4 Al at 1.95 to 1.98 Å."}, "primitive_cell_Å": ["3.1071 0.0000 0.0000", "-1.5536 2.6908 0.0000", "0.0000 0.0000 4.9789"], "supercell_matrix": [[-4, 0, 0], [1, -2, 2], [2, 5, 0]], "nearest_image_Å": 12.4}, "run_times": ["r²SCAN relaxation in VASP, with core levels and a triplet's single point, 3 runs (160 atoms): 337 to 496 s each on 16 vCPUs (AMD EPYC).", "r²SCAN relaxation of the perfect cell in VASP, with core levels (160 atoms): 205 s on 16 vCPUs (AMD EPYC).", "r²SCAN single point in VASP, and its Bader charges in critic2, 4 runs (160 atoms): 190 to 312 s each on 16 vCPUs (AMD EPYC).", "r²SCAN single points without a core hole and with each, in VASP, from a semilocal warm-up, 5 runs (160 atoms): 252 to 983 s each on 16 vCPUs (AMD EPYC, Intel Xeon).", "HSE06 single point without a core hole, in VASP, from a semilocal warm-up, 4 runs (160 atoms): 359 to 822 s each on 16 vCPUs (AMD EPYC, Intel Xeon).", "HSE06 single point with a core hole, in VASP, from a semilocal warm-up, 7 runs (160 atoms): 383 to 650 s each on 16 vCPUs (AMD EPYC, Intel Xeon).", "PBEsol single points without a core hole and with each, in VASP, from a semilocal warm-up, 5 runs (160 atoms): 89 to 423 s each on 16 vCPUs (AMD EPYC, Intel Xeon).", "PBEsol single point without a core hole, in VASP, from a semilocal warm-up (160 atoms): 59 s on 16 vCPUs (Intel Xeon)."]}